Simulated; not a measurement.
{"formula": "CsV2OS2", "space_group": "P4/mmm", "property": "magnetic moments under pressure", "method": {"name": "r²SCAN, from cells of slightly less and more volume with the shape and atoms relaxed, at 0 K", "program": "dft", "known_error": "In our tests of r²SCAN on three strongly magnetic metals, the net moment's fall with pressure was within 12% of the measured one in two of them, but three times too small in YFe₂, and in 29 crystals whose d ln m/d ln V was 1 or more, another meta-GGA found no magnetic order in half, and typically differed by a factor of two in the rest."}, "notes": ["r²SCAN can give V, Cr or Mn moments that are too large, or that the real metal lacks, and may then make it far too soft. In one test, on ten metals in which a third or more of the atoms were of those elements and had at least 1 μB, three bulk moduli were 24 to 43% below the measured ones, and the rest within 18%.", "The remaining notes are on the crystal's structure and ground state.", "Without a U, r²SCAN can turn an insulating sulfide or selenide with moments into a metal, as r²SCAN did GaV₄S₈ in our tests, though most such metals had no gap in HSE06 either.", "r²SCAN can give a metal moments that are too large, or that the real one lacks, and can choose the wrong order.", "r²SCAN's large moments on V made several metals' volumes over 5% too large in our tests."], "structure": {"cell": {"a": 3.968, "c": 7.579}, "sites": [["Cs", "1a", 0, 0, 0], ["V", "2e", 0, 0.5, 0.5], ["O", "1b", 0, 0, 0.5], ["S", "2h", 0.5, 0.5, 0.2911]], "relaxed_in": "r²SCAN", "starting_structure": "a calculated one from the Materials Project"}, "values": {"log_moment_slope_with_log_volume": 0.28, "hydrostatic_bulk_modulus_GPa": 50.3}, "ground_state": {"method": "r²SCAN", "program": "dft", "energy_above_hull_meV_per_atom": 0, "magnetic_order": "antiferromagnetic"}, "notes_on_the_results": {"notes": ["With 2% less and more volume (steps of 0.02 in ln V), and the shape and atoms relaxed, in the same magnetic order, the pressure changes by +1.05 and −0.96 GPa, which is a bulk modulus of 50.3 GPa. Each 1% of volume changes a by 0.16% and c by 0.69%.", "The integral of the spin density's size, which is 0.76 μB per atom, changes by −0.56% when squeezed and by +0.55% when stretched, so d ln m/d ln V is 0.28."]}, "run_times": {"this_property": ["r²SCAN relaxation in a fixed cell, 5 runs (12 atoms, 392 k-points, spin-polarised): from 13 s (1 step) to 26 s (3 steps) on 16 vCPUs (AMD EPYC), summing to 93 s."]}}